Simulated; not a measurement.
{"material": "amorphous B₀.₉Hf₀.₁O₁.₅₅ on Si", "family": "amorphous insulators on silicon, germanium and other cubic channels", "design": {"channel": "Si", "host": "B", "guest": "Hf", "share": 0.1, "nitrogen": 0}, "what": "one periodic stack of amorphous B₀.₉Hf₀.₁O₁.₅₅ and Si(001), with two interfaces", "formula": "Hf5B50O101Si88", "method": "A stack is periodic, with two abrupt interfaces on Si(001), and has no native oxide, interlayer, hydrogen or fixed charge. The insulator has just enough extra anions to take the electrons of the faces' cut bonds. The insulator was melted and quenched between the faces by the learned potential PET-MAD, with every mass set to 25 u, under restraints that keep the channel whole, its back bonds free of anions, the anions apart and the film unpolarised. Then r²SCAN relaxed it for up to about eight steps at one k-point, with the channel's inner planes held, and lined up the two sides by the potentials at their atoms. The insulator's edges are medians over 6 cells of the glass alone, which PET-MAD quenched and r²SCAN relaxed. They are from PBE0 with 1/ε∞ of exact exchange, in one snapshot of PET-MAD's zero-point and 300 K vibrations. The channel's edges are HSE06's at r²SCAN's lattice, with the valence edge raised as spin–orbit coupling raises r²SCAN's. The code is our DFT code, but for the channel's lattice and spin–orbit shift and the glass's ε∞, which are VASP's.", "check_against_measurements": {"summary": "This method failed its check, against internal photoemission from one group on 12 channels and photoemission from seven groups on silicon. Between channels, a change in the insulator's conduction edge over the channel's valence edge was 0.68 eV off (root mean square), where 0.5 was allowed and predicting no change gives 0.70. A change of insulator was 0.69 eV off for electrons, against 0.64, and 0.87 for holes, against 0.92. Without silica, both were about twice as far off as predicting no change. Against internal photoemission, the conduction edges of insulators other than silica lay 0.5 eV too low on silicon, on average, and 0.5 eV too high on germanium. Barriers for holes were 0.7 eV too high on average, and Al₂O₃'s and HfO₂'s on silicon 0.9 to 2.3 eV too high. Nine of the alloy channels weren't compared, SiGe among them. The channel's gap, which the barrier for electrons subtracts, is unchecked, as are the density, the permittivity and the bonds.", "properties": {}}, "caveats": ["The potential feels no long-range field, and it sets where the ions near the interface end up, and so the interface's dipole. Melting eight pairs again in r²SCAN moved their mean barriers by up to 0.7 eV, and the standard errors leave that out.", "A stack has a gap if r²SCAN gives it over 0.3 eV at its one k-point. The others are averaged in, and the mean is unsound if they are the majority.", "By our own rule, a cell is partly crystallised if its cations' strongest Bragg peak is over half a perfect crystal's. Glassy ones have 0.15 to 0.4 of it, and some lie between.", "The hybrid's gaps of these glasses can miss those of real films by about 2 eV either way. Silica's is 9.9 eV against a measured 8.9 (Afanas'ev and Stesmans, 2000)."], "this_stack": {"electron_barrier_ev": 3.034, "hole_barrier_ev": 5.318, "r2scan_gap_at_one_k_point_ev": 1.286}, "mean_of_all_stacks": {"electron_barrier_ev": 2.828, "hole_barrier_ev": 5.524, "percent_with_a_gap": 100.0}, "partly_crystallised": false, "strongest_bragg_peak_of_the_cations": 0.153, "mean_atom_of_the_channel_faces": {"bonds_to_insulator_anions": 2.0, "bonds_to_insulator_cations": 0.0, "bonds_along_the_face": 0.0, "share_with_under_four_bonds": 0.0}, "largest_force_left_ev_angstrom": 0.23, "quench_ps": 13.8, "structure_from_learned_potential": {"lattice_angstrom": [[10.88, 0.0, 0.0], [0.0, 10.88, 0.0], [0.0, 0.0, 34.644]], "sites_fractional": [["Si", 0.9914, 0.9789, 0.3885], ["Si", 0.2715, 0.2644, 0.3868], ["Si", 0.0168, 0.5119, 0.3929], ["Si", 0.2424, 0.7001, 0.3988], ["Si", 0.5099, 0.0177, 0.3874], ["Si", 0.7229, 0.2141, 0.3901], ["Si", 0.4792, 0.4682, 0.3906], ["Si", 0.7804, 0.7784, 0.3935], ["Si", 0.1217, 0.3734, 0.3525], ["Si", 0.3768, 0.126, 0.3477], ["Si", 0.1394, 0.8608, 0.3571], ["Si", 0.3767, 0.6145, 0.3526], ["Si", 0.6284, 0.3689, 0.3534], ["Si", 0.8747, 0.1179, 0.3519], ["Si", 0.6264, 0.8706, 0.3541], ["Si", 0.8767, 0.626, 0.355], ["Si", 0.9972, 0.2483, 0.3141], ["Si", 0.2475, 0.994, 0.3143], ["Si", 0.0043, 0.7488, 0.3153], ["Si", 0.2471, 0.4974, 0.3131], ["Si", 0.5032, 0.253, 0.3119], ["Si", 0.7469, 0.9963, 0.3132], ["Si", 0.4993, 0.7476, 0.315], ["Si", 0.7511, 0.5012, 0.3155], ["Si", 0.125, 0.125, 0.2748], ["Si", 0.375, 0.375, 0.2748], ["Si", 0.125, 0.625, 0.2748], ["Si", 0.375, 0.875, 0.2748], ["Si", 0.625, 0.125, 0.2748], ["Si", 0.875, 0.375, 0.2748], ["Si", 0.625, 0.625, 0.2748], ["Si", 0.875, 0.875, 0.2748], ["Si", 0.0, 0.0, 0.2355], ["Si", 0.25, 0.25, 0.2355], ["Si", 0.0, 0.5, 0.2355], ["Si", 0.25, 0.75, 0.2355], ["Si", 0.5, 0.0, 0.2355], ["Si", 0.75, 0.25, 0.2355], ["Si", 0.5, 0.5, 0.2355], ["Si", 0.75, 0.75, 0.2355], ["Si", 0.125, 0.375, 0.1963], ["Si", 0.375, 0.125, 0.1963], ["Si", 0.125, 0.875, 0.1963], ["Si", 0.375, 0.625, 0.1963], ["Si", 0.625, 0.375, 0.1963], ["Si", 0.875, 0.125, 0.1963], ["Si", 0.625, 0.875, 0.1963], ["Si", 0.875, 0.625, 0.1963], ["Si", 0.0, 0.25, 0.157], ["Si", 0.25, 0.0, 0.157], ["Si", 0.0, 0.75, 0.157], ["Si", 0.25, 0.5, 0.157], ["Si", 0.5, 0.25, 0.157], ["Si", 0.75, 0.0, 0.157], ["Si", 0.5, 0.75, 0.157], ["Si", 0.75, 0.5, 0.157], ["Si", 0.125, 0.125, 0.1178], ["Si", 0.375, 0.375, 0.1178], ["Si", 0.125, 0.625, 0.1178], ["Si", 0.375, 0.875, 0.1178], ["Si", 0.625, 0.125, 0.1178], ["Si", 0.875, 0.375, 0.1178], ["Si", 0.625, 0.625, 0.1178], ["Si", 0.875, 0.875, 0.1178], ["Si", 0.9989, 0.0021, 0.0799], ["Si", 0.2538, 0.2476, 0.0788], ["Si", 0.0021, 0.5016, 0.077], ["Si", 0.2511, 0.7489, 0.0759], ["Si", 0.4991, 0.9974, 0.0772], ["Si", 0.7503, 0.2511, 0.0786], ["Si", 0.5001, 0.5005, 0.078], ["Si", 0.7516, 0.7476, 0.0789], ["Si", 0.1307, 0.3725, 0.0396], ["Si", 0.3784, 0.1259, 0.0376], ["Si", 0.1214, 0.8822, 0.0397], ["Si", 0.3789, 0.6216, 0.0355], ["Si", 0.6292, 0.3765, 0.0393], ["Si", 0.8757, 0.1265, 0.0404], ["Si", 0.6226, 0.8653, 0.0394], ["Si", 0.8798, 0.6321, 0.0376], ["Si", 0.0201, 0.2317, 0.0016], ["Si", 0.2225, 0.0281, 0.0012], ["Si", 0.972, 0.7923, 0.9994], ["Si", 0.2804, 0.4647, 0.9993], ["Si", 0.4927, 0.2668, 0.9991], ["Si", 0.7598, 0.9848, 0.0047], ["Si", 0.5316, 0.7176, 0.996], ["Si", 0.7403, 0.5171, 0.0007], ["O", 0.5701, 0.7904, 0.4928], ["O", 0.1754, 0.979, 0.5726], ["O", 0.9694, 0.3931, 0.8606], ["O", 0.5556, 0.2239, 0.9582], ["Hf", 0.1239, 0.1151, 0.5361], ["B", 0.7572, 0.0131, 0.4853], ["O", 0.8868, 0.3285, 0.4835], ["O", 0.715, 0.1549, 0.915], ["O", 0.4275, 0.9676, 0.4233], ["O", 0.8, 0.4262, 0.7144], ["O", 0.616, 0.1145, 0.4016], ["O", 0.3723, 0.3662, 0.4011], ["Hf", 0.109, 0.9747, 0.7446], ["B", 0.9488, 0.9182, 0.5088], ["O", 0.3867, 0.366, 0.9874], ["O", 0.2427, 0.0052, 0.4591], ["B", 0.6468, 0.251, 0.6827], ["O", 0.636, 0.6139, 0.9856], ["O", 0.4008, 0.628, 0.5363], ["O", 0.9316, 0.4097, 0.6618], ["O", 0.5178, 0.5263, 0.4321], ["O", 0.4246, 0.9506, 0.4911], ["B", 0.4392, 0.6361, 0.7262], ["O", 0.4389, 0.9408, 0.9184], ["B", 0.9453, 0.282, 0.5866], ["O", 0.8101, 0.4526, 0.9643], ["O", 0.4642, 0.752, 0.8861], ["O", 0.0114, 0.5049, 0.9464], ["O", 0.0965, 0.5354, 0.6383], ["B", 0.3564, 0.6808, 0.7892], ["O", 0.2556, 0.6098, 0.7895], ["O", 0.2515, 0.0236, 0.8969], ["O", 0.8028, 0.7101, 0.5393], ["O", 0.2791, 0.1569, 0.5786], ["O", 0.5539, 0.8407, 0.6108], ["B", 0.7463, 0.0762, 0.6461], ["B", 0.5468, 0.9107, 0.4894], ["O", 0.8911, 0.6811, 0.774], ["O", 0.4867, 0.7614, 0.954], ["O", 0.369, 0.3391, 0.8097], ["O", 0.0544, 0.8131, 0.7604], ["O", 0.8607, 0.4972, 0.812], ["B", 0.6562, 0.8931, 0.6249], ["B", 0.9848, 0.7549, 0.7873], ["B", 0.1983, 0.5405, 0.8185], ["O", 0.2748, 0.4937, 0.847], ["O", 0.5596, 0.2522, 0.8289], ["B", 0.3213, 0.9799, 0.9262], ["O", 0.6776, 0.0506, 0.972], ["O", 0.6205, 0.3552, 0.6104], ["O", 0.9448, 0.7206, 0.591], ["O", 0.9816, 0.2287, 0.8144], ["O", 0.4754, 0.423, 0.8635], ["Hf", 0.7279, 0.6801, 0.4891], ["O", 0.8871, 0.8211, 0.6947], ["O", 0.7428, 0.8294, 0.6445], ["O", 0.9695, 0.4429, 0.4314], ["O", 0.2285, 0.5029, 0.9574], ["O", 0.9917, 0.1911, 0.5651], ["B", 0.1947, 0.9409, 0.6567], ["B", 0.4016, 0.782, 0.8529], ["O", 0.1202, 0.1296, 0.987], ["O", 0.3859, 0.7159, 0.5983], ["B", 0.8972, 0.4411, 0.4642], ["O", 0.2129, 0.251, 0.5094], ["Hf", 0.1061, 0.694, 0.6123], ["O", 0.8639, 0.2779, 0.7598], ["O", 0.3253, 0.4311, 0.4909], ["O", 0.4262, 0.1446, 0.786], ["B", 0.8227, 0.5836, 0.7883], ["B", 0.51, 0.3396, 0.6335], ["O", 0.8452, 0.2148, 0.8661], ["B", 0.8416, 0.7038, 0.7043], ["O", 0.0035, 0.7973, 0.8925], ["O", 0.8302, 0.017, 0.6678], ["O", 0.6326, 0.0023, 0.4838], ["O", 0.885, 0.8836, 0.4036], ["O", 0.1419, 0.6428, 0.9143], ["O", 0.1695, 0.8253, 0.6436], ["O", 0.2056, 0.6514, 0.5661], ["O", 0.3115, 0.6924, 0.441], ["B", 0.1754, 0.0818, 0.4356], ["O", 0.2769, 0.9656, 0.9626], ["B", 0.3659, 0.9776, 0.4579], ["B", 0.4531, 0.2451, 0.8081], ["B", 0.0174, 0.4407, 0.6343], ["O", 0.2253, 0.1911, 0.425], ["O", 0.0783, 0.5277, 0.815], ["B", 0.9082, 0.751, 0.5546], ["O", 0.4561, 0.4719, 0.64], ["O", 0.2672, 0.0215, 0.6347], ["O", 0.4239, 0.7138, 0.8206], ["B", 0.6625, 0.6163, 0.7402], ["B", 0.9299, 0.4184, 0.9574], ["O", 0.9968, 0.1065, 0.7581], ["O", 0.8381, 0.5407, 0.4769], ["O", 0.8623, 0.8886, 0.9877], ["O", 0.3193, 0.8762, 0.8497], ["B", 0.5691, 0.3405, 0.8578], ["O", 0.7029, 0.5733, 0.7738], ["B", 0.3244, 0.0764, 0.7949], ["O", 0.985, 0.8267, 0.5333], ["O", 0.1484, 0.9822, 0.69], ["O", 0.9482, 0.6103, 0.8639], ["O", 0.7286, 0.2078, 0.6495], ["B", 0.9669, 0.5057, 0.8383], ["O", 0.8289, 0.9104, 0.4931], ["O", 0.2816, 0.0827, 0.8327], ["B", 0.4652, 0.8172, 0.9197], ["O", 0.3599, 0.3424, 0.5529], ["O", 0.0242, 0.0126, 0.5017], ["B", 0.3727, 0.4204, 0.8404], ["B", 0.3255, 0.6644, 0.5674], ["B", 0.3554, 0.2597, 0.583], ["O", 0.3983, 0.7152, 0.7525], ["O", 0.121, 0.6138, 0.4044], ["B", 0.9308, 0.2853, 0.8465], ["B", 0.7224, 0.2902, 0.6146], ["B", 0.0577, 0.7351, 0.9213], ["O", 0.5484, 0.5784, 0.726], ["O", 0.8188, 0.2874, 0.5913], ["B", 0.7913, 0.3101, 0.7311], ["O", 0.6662, 0.0201, 0.6219], ["O", 0.0601, 0.0498, 0.424], ["B", 0.5289, 0.6124, 0.5419], ["B", 0.9811, 0.7272, 0.8592], ["O", 0.9994, 0.7882, 0.8251], ["O", 0.8117, 0.1244, 0.4815], ["O", 0.9625, 0.2978, 0.9634], ["O", 0.0217, 0.3698, 0.6015], ["B", 0.1282, 0.5461, 0.9389], ["O", 0.6977, 0.2346, 0.7175], ["O", 0.4188, 0.2682, 0.6159], ["B", 0.414, 0.5335, 0.6674], ["O", 0.6683, 0.3392, 0.8812], ["O", 0.9072, 0.6044, 0.6916], ["O", 0.5402, 0.2967, 0.6724], ["B", 0.2847, 0.9933, 0.8596], ["O", 0.3655, 0.6049, 0.6926], ["B", 0.8226, 0.8883, 0.6695], ["B", 0.5103, 0.7353, 0.596], ["B", 0.8822, 0.4814, 0.6905], ["Hf", 0.4098, 0.578, 0.4745], ["B", 0.2968, 0.3392, 0.5173], ["B", 0.2452, 0.0448, 0.5974], ["B", 0.6495, 0.146, 0.9478], ["B", 0.947, 0.2015, 0.7782], ["O", 0.723, 0.6961, 0.7162], ["O", 0.7731, 0.2684, 0.4304], ["O", 0.7318, 0.7298, 0.434], ["O", 0.581, 0.6551, 0.5746], ["O", 0.2668, 0.0086, 0.7681], ["O", 0.5822, 0.5649, 0.5098], ["B", 0.8226, 0.2378, 0.4657], ["O", 0.0386, 0.7589, 0.9597], ["B", 0.744, 0.2395, 0.8869]]}, "structure_after_r2scan": {"lattice_angstrom": [[10.88, 0.0, 0.0], [0.0, 10.88, 0.0], [0.0, 0.0, 34.644]], "sites_fractional": [["Si", 0.9853, 0.9821, 0.3888], ["Si", 0.2738, 0.2709, 0.388], ["Si", 0.0203, 0.5128, 0.3929], ["Si", 0.2345, 0.709, 0.396], ["Si", 0.505, 0.0218, 0.3885], ["Si", 0.7191, 0.2119, 0.3893], ["Si", 0.4783, 0.4744, 0.3942], ["Si", 0.7812, 0.7798, 0.3921], ["Si", 0.1242, 0.3754, 0.3527], ["Si", 0.3757, 0.1309, 0.3485], ["Si", 0.135, 0.8672, 0.3567], ["Si", 0.3756, 0.6164, 0.3538], ["Si", 0.6263, 0.3737, 0.3555], ["Si", 0.8718, 0.1196, 0.3514], ["Si", 0.6221, 0.8724, 0.3554], ["Si", 0.8776, 0.6258, 0.355], ["Si", 0.9983, 0.2492, 0.3141], ["Si", 0.2482, 0.997, 0.3143], ["Si", 0.0042, 0.7491, 0.3149], ["Si", 0.2489, 0.4984, 0.3131], ["Si", 0.5043, 0.2555, 0.3125], ["Si", 0.745, 0.9952, 0.3134], ["Si", 0.4991, 0.7476, 0.3152], ["Si", 0.7508, 0.5011, 0.3155], ["Si", 0.125, 0.125, 0.2748], ["Si", 0.375, 0.375, 0.2748], ["Si", 0.125, 0.625, 0.2748], ["Si", 0.375, 0.875, 0.2748], ["Si", 0.625, 0.125, 0.2748], ["Si", 0.875, 0.375, 0.2748], ["Si", 0.625, 0.625, 0.2748], ["Si", 0.875, 0.875, 0.2748], ["Si", 0.0, 0.0, 0.2355], ["Si", 0.25, 0.25, 0.2355], ["Si", 0.0, 0.5, 0.2355], ["Si", 0.25, 0.75, 0.2355], ["Si", 0.5, 0.0, 0.2355], ["Si", 0.75, 0.25, 0.2355], ["Si", 0.5, 0.5, 0.2355], ["Si", 0.75, 0.75, 0.2355], ["Si", 0.125, 0.375, 0.1963], ["Si", 0.375, 0.125, 0.1963], ["Si", 0.125, 0.875, 0.1963], ["Si", 0.375, 0.625, 0.1963], ["Si", 0.625, 0.375, 0.1963], ["Si", 0.875, 0.125, 0.1963], ["Si", 0.625, 0.875, 0.1963], ["Si", 0.875, 0.625, 0.1963], ["Si", 0.0, 0.25, 0.157], ["Si", 0.25, 0.0, 0.157], ["Si", 0.0, 0.75, 0.157], ["Si", 0.25, 0.5, 0.157], ["Si", 0.5, 0.25, 0.157], ["Si", 0.75, 0.0, 0.157], ["Si", 0.5, 0.75, 0.157], ["Si", 0.75, 0.5, 0.157], ["Si", 0.125, 0.125, 0.1178], ["Si", 0.375, 0.375, 0.1178], ["Si", 0.125, 0.625, 0.1178], ["Si", 0.375, 0.875, 0.1178], ["Si", 0.625, 0.125, 0.1178], ["Si", 0.875, 0.375, 0.1178], ["Si", 0.625, 0.625, 0.1178], ["Si", 0.875, 0.875, 0.1178], ["Si", 0.9993, 0.0017, 0.0801], ["Si", 0.2522, 0.2484, 0.0794], ["Si", 0.0017, 0.5012, 0.0776], ["Si", 0.2513, 0.7484, 0.0768], ["Si", 0.4996, 0.9968, 0.0777], ["Si", 0.7503, 0.2503, 0.079], ["Si", 0.4988, 0.5008, 0.0788], ["Si", 0.7506, 0.7483, 0.0788], ["Si", 0.1277, 0.3715, 0.04], ["Si", 0.376, 0.1251, 0.0391], ["Si", 0.1226, 0.8801, 0.0404], ["Si", 0.3758, 0.6201, 0.0364], ["Si", 0.6261, 0.3756, 0.0406], ["Si", 0.8748, 0.1249, 0.0407], ["Si", 0.6206, 0.8657, 0.0387], ["Si", 0.8798, 0.6304, 0.0383], ["Si", 0.0204, 0.2276, 0.0023], ["Si", 0.2235, 0.0264, 0.0025], ["Si", 0.9726, 0.7902, 0.0011], ["Si", 0.2757, 0.4652, 0.0001], ["Si", 0.4862, 0.2678, 0.0016], ["Si", 0.7613, 0.9831, 0.0047], ["Si", 0.5292, 0.7133, 0.9977], ["Si", 0.7381, 0.5147, 0.003], ["O", 0.5446, 0.7616, 0.4807], ["O", 0.15, 0.0154, 0.5708], ["O", 0.9162, 0.4189, 0.8555], ["O", 0.5501, 0.2159, 0.9622], ["Hf", 0.1001, 0.157, 0.5351], ["B", 0.728, 0.0118, 0.4874], ["O", 0.9046, 0.3003, 0.4809], ["O", 0.709, 0.1742, 0.9162], ["O", 0.4171, 0.9773, 0.4245], ["O", 0.8435, 0.4986, 0.7128], ["O", 0.6124, 0.1156, 0.4041], ["O", 0.3738, 0.37, 0.4057], ["Hf", 0.1043, 0.9931, 0.7469], ["B", 0.9263, 0.9393, 0.5141], ["O", 0.3811, 0.3656, 0.9878], ["O", 0.2316, 0.0135, 0.4611], ["B", 0.6483, 0.3274, 0.6779], ["O", 0.6368, 0.6133, 0.9872], ["O", 0.3912, 0.6643, 0.5364], ["O", 0.9578, 0.4873, 0.656], ["O", 0.5186, 0.5382, 0.4364], ["O", 0.4033, 0.9214, 0.4899], ["B", 0.4321, 0.6327, 0.7234], ["O", 0.441, 0.9288, 0.9189], ["B", 0.9409, 0.3434, 0.5837], ["O", 0.8052, 0.4422, 0.9674], ["O", 0.4406, 0.7345, 0.8882], ["O", 0.0026, 0.5011, 0.9475], ["O", 0.1016, 0.6155, 0.622], ["B", 0.3326, 0.6607, 0.7905], ["O", 0.2202, 0.6113, 0.7869], ["O", 0.2572, 0.0194, 0.8982], ["O", 0.8062, 0.6904, 0.5209], ["O", 0.2576, 0.191, 0.5776], ["O", 0.5724, 0.9158, 0.595], ["B", 0.7436, 0.1494, 0.642], ["B", 0.5248, 0.8841, 0.4839], ["O", 0.8461, 0.7335, 0.7795], ["O", 0.4785, 0.7488, 0.9552], ["O", 0.329, 0.3565, 0.805], ["O", 0.0187, 0.8476, 0.7633], ["O", 0.8109, 0.5351, 0.8087], ["B", 0.6608, 0.9678, 0.6161], ["B", 0.9499, 0.7934, 0.7916], ["B", 0.1494, 0.5494, 0.8147], ["O", 0.2135, 0.4907, 0.8439], ["O", 0.5157, 0.2701, 0.8278], ["B", 0.326, 0.9744, 0.9277], ["O", 0.6889, 0.0496, 0.9698], ["O", 0.6046, 0.4044, 0.6031], ["O", 0.8991, 0.7012, 0.584], ["O", 0.927, 0.2545, 0.8096], ["O", 0.4076, 0.417, 0.8664], ["Hf", 0.7042, 0.6299, 0.4791], ["O", 0.8718, 0.8931, 0.6933], ["O", 0.7309, 0.9035, 0.6417], ["O", 0.9844, 0.4387, 0.4325], ["O", 0.2204, 0.5096, 0.9589], ["O", 0.9805, 0.2363, 0.5688], ["B", 0.158, 0.9763, 0.6547], ["B", 0.3804, 0.7661, 0.8549], ["O", 0.1212, 0.1265, 0.9877], ["O", 0.3882, 0.8093, 0.587], ["B", 0.8983, 0.4118, 0.4596], ["O", 0.1939, 0.2871, 0.5081], ["Hf", 0.0681, 0.7712, 0.5944], ["O", 0.8924, 0.3125, 0.7446], ["O", 0.3058, 0.4695, 0.491], ["O", 0.3956, 0.1663, 0.7803], ["B", 0.7815, 0.6273, 0.7857], ["B", 0.4975, 0.3793, 0.6268], ["O", 0.781, 0.2487, 0.8581], ["B", 0.8433, 0.7682, 0.6983], ["O", 0.9936, 0.804, 0.8962], ["O", 0.8109, 0.0889, 0.6684], ["O", 0.6087, 0.9776, 0.4826], ["O", 0.8807, 0.8869, 0.4052], ["O", 0.1256, 0.6376, 0.913], ["O", 0.0936, 0.8872, 0.6359], ["O", 0.2017, 0.744, 0.5568], ["O", 0.3038, 0.7166, 0.4384], ["B", 0.1661, 0.0875, 0.4359], ["O", 0.2843, 0.9654, 0.9643], ["B", 0.3503, 0.9734, 0.4581], ["B", 0.4161, 0.2653, 0.8041], ["B", 0.0268, 0.5168, 0.6238], ["O", 0.2178, 0.1945, 0.4246], ["O", 0.0288, 0.5536, 0.8104], ["B", 0.878, 0.7407, 0.5477], ["O", 0.4249, 0.5055, 0.6318], ["O", 0.2319, 0.0599, 0.6342], ["O", 0.3896, 0.6876, 0.8243], ["B", 0.6541, 0.6634, 0.7285], ["B", 0.925, 0.4119, 0.959], ["O", 0.0141, 0.1411, 0.7587], ["O", 0.8041, 0.4876, 0.4679], ["O", 0.8635, 0.8855, 0.9884], ["O", 0.3137, 0.871, 0.8495], ["B", 0.5096, 0.3447, 0.8603], ["O", 0.6734, 0.6159, 0.7635], ["B", 0.3206, 0.0781, 0.7956], ["O", 0.9572, 0.8444, 0.54], ["O", 0.152, 0.9891, 0.6929], ["O", 0.9119, 0.6343, 0.8629], ["O", 0.7304, 0.2805, 0.6449], ["B", 0.9189, 0.5346, 0.8351], ["O", 0.8103, 0.9252, 0.4991], ["O", 0.3014, 0.0821, 0.8351], ["B", 0.4558, 0.8032, 0.921], ["O", 0.3439, 0.3728, 0.5512], ["O", 0.999, 0.0356, 0.5076], ["B", 0.317, 0.4236, 0.8389], ["B", 0.3218, 0.7414, 0.5604], ["B", 0.341, 0.2894, 0.5804], ["O", 0.4014, 0.6795, 0.757], ["O", 0.1188, 0.6182, 0.406], ["B", 0.8733, 0.3135, 0.8408], ["B", 0.7147, 0.3549, 0.6081], ["B", 0.0501, 0.7339, 0.9229], ["O", 0.5465, 0.6319, 0.7085], ["O", 0.8147, 0.3628, 0.5867], ["B", 0.817, 0.38, 0.7239], ["O", 0.6774, 0.095, 0.6136], ["O", 0.0506, 0.0525, 0.4254], ["B", 0.5177, 0.6407, 0.5425], ["B", 0.959, 0.7474, 0.8618], ["O", 0.9805, 0.8161, 0.829], ["O", 0.7625, 0.1313, 0.4846], ["O", 0.9628, 0.2926, 0.9639], ["O", 0.0223, 0.4329, 0.5939], ["B", 0.1181, 0.5446, 0.9397], ["O", 0.7023, 0.3342, 0.7119], ["O", 0.4139, 0.2933, 0.612], ["B", 0.3864, 0.5426, 0.6639], ["O", 0.6002, 0.3384, 0.8867], ["O", 0.9265, 0.6822, 0.6867], ["O", 0.5349, 0.352, 0.6668], ["B", 0.291, 0.9889, 0.8611], ["O", 0.3439, 0.5828, 0.696], ["B", 0.8063, 0.9601, 0.6684], ["B", 0.5142, 0.8099, 0.5849], ["B", 0.9121, 0.5567, 0.6856], ["Hf", 0.4001, 0.6132, 0.4741], ["B", 0.279, 0.3756, 0.5158], ["B", 0.2177, 0.0809, 0.5963], ["B", 0.6483, 0.1485, 0.9494], ["B", 0.944, 0.236, 0.7721], ["O", 0.7267, 0.7424, 0.7085], ["O", 0.7801, 0.2606, 0.4293], ["O", 0.7376, 0.721, 0.4323], ["O", 0.5767, 0.7116, 0.5696], ["O", 0.2616, 0.9965, 0.7729], ["O", 0.564, 0.5625, 0.5164], ["B", 0.8158, 0.2252, 0.4655], ["O", 0.0431, 0.7554, 0.9618], ["B", 0.6973, 0.257, 0.8867]]}, "definitions": "The barrier for holes is the channel's valence edge less the insulator's, and that for electrons is the insulator's conduction edge less the channel's. By our own rule, the glass's valence edge passes over one filled level for every 20 anions, which in oxides usually puts it 0.2 to 0.7 eV under the highest, and with nitrogen can put it further. Its conduction edge passes over up to as many empty levels that are spread over fewer than ten atoms.", "run_times": ["r²SCAN and HSE06 on the channel's crystal in our DFT code (8 atoms): 26 s on 16 vCPUs (Intel Xeon).", "melt, quench and vibrations of the glass with PET-MAD, 6 runs (125 atoms): 3,006 to 3,530 s each on 4 vCPUs (AMD EPYC, Intel Xeon).", "r²SCAN relaxation of the glass in our DFT code, 6 runs (125 atoms): 363 to 659 s each on 16 vCPUs (AMD EPYC).", "levels of the glass in our DFT code, once with HSE06 and twice with dielectric-dependent PBE0, 6 runs (125 atoms): 236 to 703 s each on 16 vCPUs (AMD EPYC, Intel Xeon).", "melt and quench of the insulator on the channel with PET-MAD, 10 runs (244 atoms): 592 to 1,449 s each on 16 vCPUs (AMD EPYC, Intel Xeon).", "r²SCAN relaxation of the stack in our DFT code, 10 runs (244 atoms): 160 to 281 s each on 16 vCPUs (AMD EPYC, Intel Xeon)."]}